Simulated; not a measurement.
{"formula": "Bi2ScO4F", "space_group": "P4/mmm", "property": "electric field gradients and quadrupole couplings", "method": {"name": "r²SCAN", "program": "dft", "known_error": "In our tests on 74 crystals, 83 quadrupole couplings of various elements lay typically 10% from the measured ones, and within 25% four times in five, though small ones can be far off."}, "notes": ["The gradients are for atoms at rest. Vzz is the tensor's principal value of largest size. A coupling is the size of eQVzz/h, for the isotope's tabulated quadrupole moment Q (Stone, IAEA, INDC(NDS)-0833, 2021, and for Bi arXiv:2503.19488). The gradients are calculated with harder PAW data than usual, which can change the gradients at elements other than Bi by about a tenth.", "Spin–orbit coupling is left out, which can move the gradients at and beside Bi. In our tests it moved some heavy elements' by next to nothing, and Bi's in Bi₂Se₃ by over half.", "The remaining notes are on the crystal's structure and ground state.", "The gap in r²SCAN is typically 20 to 30% too narrow, by our tests.", "With spin–orbit coupling a gap in r²SCAN is usually too narrow, so it needn't be nearer the real one than the gap without."], "structure": {"cell": {"a": 3.707, "c": 8.379}, "sites": [["Bi", "2g", 0, 0, 0.2918], ["Sc", "1c", 0.5, 0.5, 0], ["O", "4i", 0, 0.5, 0.1527], ["F", "1d", 0.5, 0.5, 0.5]], "relaxed_in": "r²SCAN", "starting_structure": "a calculated one from the Open Quantum Materials Database"}, "values": {"sites": {"Bi": {"Vzz_1e21_V_per_m2": -37.7, "asymmetry": 0.0, "Vzz_axis": "along c", "isotope": "209Bi", "quadrupole_coupling_size_MHz": 385, "highest_NQR_line_MHz": 64.2}, "Sc": {"Vzz_1e21_V_per_m2": -0.29, "asymmetry": 0.0, "isotope": "45Sc", "quadrupole_coupling_size_MHz": 1.54, "highest_NQR_line_MHz": 0.331}, "O": {"Vzz_1e21_V_per_m2": -5.06, "asymmetry": 0.7, "isotope": "17O", "quadrupole_coupling_size_MHz": 3.13, "highest_NQR_line_MHz": 0.87}, "F": {"Vzz_1e21_V_per_m2": -0.22, "asymmetry": 0.0}}}, "ground_state": {"method": "r²SCAN", "program": "dft", "energy_above_hull_meV_per_atom": 64, "magnetic_order": "none"}, "notes_on_the_results": {"notes": ["By Löwdin's projections, Bi's p orbital along the axis of Vzz holds 0.70 electrons, and the two across it 0.52 each on average. These counts move charge from anions to cations, so they compare only between sites with like neighbours, and to about 0.03 electron. In our tests an imbalance of under 0.2 electron followed the gradient poorly."]}, "run_times": {"this_property": ["r²SCAN single point with electric field gradients (8 atoms, 294 k-points, 800 eV cutoff): 11 s on 4 vCPUs (AMD EPYC).", "r²SCAN single point (8 atoms, 294 k-points): 8 s on 4 vCPUs (AMD EPYC).", "Together these used 76 vCPU-seconds."]}}